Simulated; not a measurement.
{"formula": "Cs2PdSb2", "space_group": "Cmcm", "property": "quasiparticle band gap", "method": {"name": "G₀W₀ from r²SCAN, without phonons or spin–orbit coupling, but for the values that name the coupling", "program": "dft", "known_error": "In our tests on nine compounds of Fe, Co, Ni, Ru or Pt without moments, whose gaps are under 3 eV, G₀W₀ from r²SCAN missed the measured gap by 0.25 eV on average, and was usually too wide."}, "notes": ["For the gap with spin–orbit coupling, each band edge is moved as the coupling moves it in r²SCAN.", "The DFT code gives the quasiparticle levels, and our own scripts extrapolate them in plane waves and k-points and interpolate them onto a denser mesh of k-points.", "Coordinates of k are in the reciprocal axes of the conventional cell."], "values": {"band_gap_eV": 1.49, "gap_type": "indirect", "valence_top_at": "zone-boundary point k = (0, 0, 0.5)", "conduction_bottom_at": "near k = (0.55, 0, 0.31)", "least_direct_gap_eV": 1.71, "least_direct_gap_at": "near k = (0.55, 0, 0.32)", "numerical_error_eV": 0.09, "quasiparticle_weight_at_valence_top": 0.72, "quasiparticle_weight_at_conduction_bottom": 0.75, "gap_between_the_same_states_in_r²SCAN_eV": 0.94, "gap_between_the_same_states_with_bare_exchange_eV": 4.6, "band_gap_with_spin_orbit_eV": 1.48, "least_direct_gap_with_spin_orbit_eV": 1.69}, "structure": {"cell": {"a": 7.532, "b": 15.06, "c": 6.772}, "sites": [["Cs", "4c", 0, 0.1988, 0.25], ["Cs", "4c", 0, 0.6036, 0.25], ["Pd", "4a", 0, 0, 0], ["Sb", "8g", 0.1851, 0.8992, 0.25]], "relaxed_in": "r²SCAN+rVV10", "starting_structure": "a calculated one from the Materials Project"}, "ground_state": {"method": "r²SCAN+rVV10", "program": "dft", "energy_above_hull_meV_per_atom": 0, "band_gap_eV": 0.94, "band_gap_with_spin_orbit_eV": 0.94, "magnetic_order": "none"}, "notes_on_the_results": {"notes": ["G₀W₀ starts from r²SCAN without rVV10, whose gap on this structure is 0.94 eV.", "On 27 k-points, with the screening and the empty bands cut off at 100 eV, G₀W₀'s gap is an unconverged 1.41 eV. Extrapolating the mesh, from 8 and 27 points, changes that by +0.06 eV. Extrapolating the basis, by runs with harder PAW files and cutoffs of up to 260 eV on a coarser mesh, and by a remainder that is fitted to higher cutoffs in small cells, changes it by +0.02 eV. An edge lies between the mesh's points, where the correction is interpolated. The numerical error is about ±0.09 eV, mostly from carrying the basis's effect from the coarser mesh to the edge states.", "Spin–orbit coupling changes r²SCAN's gap by under 0.02 eV."]}, "run_times": {"this_property": ["G₀W₀@r²SCAN quasiparticle energies with their ground state, 4 runs (10 atoms): from 23 s (2 k-points, 938 bands, 100 eV screening cutoff) to 2.5 min (2 k-points, 1,927 bands, 165 eV screening cutoff) on 4 vCPUs (Intel Xeon), summing to 5.2 min.", "G₀W₀@r²SCAN quasiparticle energies with their ground state, 2 runs (10 atoms): 26 s (3×3×3 k-mesh, 938 bands, 100 eV screening cutoff) and 94 s (2 k-points, 3,735 bands, 260 eV screening cutoff) on 16 vCPUs (AMD EPYC).", "r²SCAN+rVV10 single point with band energies, 2 runs (10 atoms, 36 k-points): 14 s (bands at 7 k-points) and 14 s (bands at 4 k-points) on 4 vCPUs (Intel Xeon).", "r²SCAN single point, 2 runs (10 atoms): 10 s (36 k-points) and 14 s (96 k-points) on 4 vCPUs (AMD EPYC).", "r²SCAN single point with band energies, 3 runs (10 atoms, 36 k-points): from 14 s (bands at 34 k-points) to 28 s (bands at 45 k-points) on 4 vCPUs (AMD EPYC), summing to 66 s.", "r²SCAN+SOC single point with band energies (10 atoms, 36 k-points, with a search for the band edges over many further k-points): 11 s on 16 vCPUs (AMD EPYC).", "r²SCAN single point with band energies (10 atoms, 36 k-points, bands at 4 k-points): 13 s on 4 vCPUs (Intel Xeon).", "Together these used 64 vCPU-minutes."]}}